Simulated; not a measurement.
{"formula": "Sc5ON4", "space_group": "Immm", "property": "optical response and colour of a metal", "method": {"name": "r²SCAN", "program": "dft", "known_error": "In our tests on 21 metals, its reflectance near 633 nm missed the measured one by 4 percentage points in the median, but by 19 to 28 in copper, TiN and AuAl₂, and in an earlier test by 38 in VN."}, "notes": ["The spectrum is that of independent particles, without local fields or spin–orbit coupling. The free electrons' damping isn't calculated, but taken as 0.1 eV. The transitions between bands are smeared by 0.1 eV, and their lifetimes, which would smooth peaks and dips, are left out.", "A reflectance is a flat surface's at normal incidence, and the colour is that of its mirror reflection in daylight. They and ε are means over polarisations. The film is free-standing and has that mean ε, and the sunlight is AM1.5G. The sphere is far smaller than the wavelength, and a value for a range is a mean over photon energy. The dip is the lowest clear local minimum from 390 to 750 nm, and its place is only rough.", "The lowest plasmon is taken as the first energy at which ε₁ rises through zero with an ε₂ under 2, or under 5 if that zero is sharp. The strongest peak of energy loss can lie far higher."], "structure": {"cell": {"a": 3.17, "b": 4.479, "c": 15.878}, "sites": [["Sc", "2a", 0, 0, 0], ["Sc", "4i", 0, 0, 0.1998], ["Sc", "4i", 0, 0, 0.3954], ["O", "2d", 0.5, 0, 0.5], ["N", "4j", 0.5, 0, 0.098], ["N", "4j", 0.5, 0, 0.3019]], "relaxed_in": "r²SCAN", "starting_structure": "a calculated one from the Alexandria database"}, "values": {"unscreened_plasma_energy_of_free_electrons_eV": 4.12, "least_unscreened_plasma_energy_over_polarisations_eV": 3.6, "polarisation_of_plasmon_and_onset": "along b", "lowest_plasmon_eV": 1.7, "interband_onset_eV": 2.88, "width_of_clear_window_above_plasmon_eV": 1.18, "reflectance_percent": {"450 nm": 20, "550 nm": 10, "633 nm": 3, "650 nm": 2}, "permittivity_at_633_nm": {"ε1": 2.0, "ε2": 0.49}, "dip_in_reflectance": {"wavelength_nm": 670, "reflectance_percent": 2}, "interband_ε2": {"0.5 eV": 20, "0.75 eV": 4.6, "1 eV": 1.8, "1.25 eV": 0.9, "1.5 eV": 0.53, "2 eV": 0.26, "3 eV": 1.9, "5 eV": 5.0}, "colour_CIELAB": {"L*": 38, "a*": -5, "b*": -23, "C*": 24}, "sunlight_absorbed_by_an_opaque_piece_percent": 56, "daylight_through_a_10_nm_film_percent": 93, "width_of_hyperbolic_range_eV": 0.0, "absorption_of_a_small_sphere_in_water_um2_per_um3": {"400 to 700 nm": 3.0, "700 to 1350 nm": 31}, "mean_interband_ε2_from_800_to_2500_nm": 3.8}, "ground_state": {"method": "r²SCAN", "program": "dft", "energy_above_hull_meV_per_atom": 4, "magnetic_order": "none"}, "notes_on_the_results": {"notes": ["The free electrons' plasma energy is 4.12 eV (4.2 along a, 4.5 along b and 3.6 along c). The plasmon is given for light polarised along b, where the crystal conducts best. With the transitions between bands, the lowest plasmon lies at 1.70 eV, where that polarisation's ε₁ rises through zero and ε₂, with the free electrons' part, is 0.57. By axis, the lowest plasmons are: 1.70 eV along a, 1.70 eV along b and 1.73 eV along c.", "For light polarised along b, the ε₂ of the transitions between bands first reaches 1 at 2.88 eV. It stays under 1 from the plasmon up to 2.88 eV, which is a clear window of 1.18 eV.", "Between 0.5 and 5 eV, a small sphere of it in water absorbs with its most prominent peak at 1.41 eV, where its cross-section for each volume is 130 μm² per μm³ and ε is −3.4 + 0.91i for the polarisation that absorbs most. The sphere's plasmon needs ε₁ near −3.5 and a small ε₂."]}, "run_times": {"this_property": ["r²SCAN single point with independent-particle optics (10 atoms, 560 k-points, 63 empty bands, k·p interpolation between the k-points): 71 min on 4 vCPUs (AMD EPYC)."]}}